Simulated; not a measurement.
{"formula": "C13H12Cl3N3Zn", "space_group": "P-1", "property": "Bader charges", "method": {"name": "r²SCAN+rVV10, with Bader's analysis of the density", "program": "our DFT code", "known_error": "In our tests on over 100 crystals, our DFT code's and VASP's mean charges of an element differed by 0.01 e in the median, and by about 0.3 e at most, in perchlorates, where our DFT code's match a calculation with all the electrons."}, "notes": ["Sites are numbered by element in the order of the structure's list, and are given only where an element's atoms differ by 0.05 e or more.", "A Bader charge is not an oxidation state: in a salt it's usually smaller, and in an alloy it also counts how the atoms share the space.", "Our own script averages the atoms' charges, and gives any maximum of the density on a bond between two like atoms of a non-metal or metalloid to those atoms."], "caution": "The crystal's structure or ground state is in some doubt; see the notes after the results.", "structure": {"cell": {"a": 6.56, "b": 9.527, "c": 12.057, "alpha": 85.92, "beta": 75.62, "gamma": 75.28}, "sites": [["N", "2i", 0.1965, 0.3267, 0.2871], ["N", "2i", 0.2481, 0.9541, 0.6324], ["N", "2i", 0.2361, 0.6231, 0.9521], ["H", "2i", 0.1664, 0.575, 0.1735], ["H", "2i", 0.2069, 0.2278, 0.3249], ["H", "2i", 0.1934, 0.7114, 0.0045], ["H", "2i", 0.206, 0.8781, 0.8515], ["H", "2i", 0.1439, 0.4149, 0.338], ["H", "2i", 0.2764, 0.9535, 0.545], ["H", "2i", 0.3067, 0.1094, 0.1441], ["H", "2i", 0.3303, 0.7133, 0.5124], ["H", "2i", 0.3607, 0.9995, 0.6516], ["H", "2i", 0.3754, 0.1312, 0.9346], ["H", "2i", 0.388, 0.2917, 0.759], ["H", "2i", 0.3781, 0.4621, 0.5891], ["Zn", "2i", 0.0373, 0.8849, 0.3114], ["C", "2i", 0.2138, 0.4786, 0.1214], ["C", "2i", 0.2471, 0.7876, 0.7938], ["C", "2i", 0.2338, 0.3414, 0.1731], ["C", "2i", 0.2537, 0.4905, 0.0033], ["C", "2i", 0.2716, 0.8097, 0.6775], ["C", "2i", 0.2692, 0.6461, 0.8374], ["C", "2i", 0.2951, 0.2149, 0.1027], ["C", "2i", 0.3184, 0.6921, 0.6029], ["C", "2i", 0.3137, 0.3655, 0.9313], ["C", "2i", 0.323, 0.5251, 0.7641], ["C", "2i", 0.3323, 0.2271, 0.9869], ["C", "2i", 0.3458, 0.3855, 0.8139], ["C", "2i", 0.3453, 0.5528, 0.6456], ["Cl", "2i", 0.0283, 0.3134, 0.5934], ["Cl", "2i", 0.0947, 0.885, 0.1209], ["Cl", "2i", 0.3075, 0.9649, 0.3543]], "relaxed_in": "r²SCAN+rVV10", "starting_structure": "a measured one from the Crystallography Open Database"}, "values": {"mean_charges_e": {"N": -1.29, "H": 0.25, "Zn": 1.17, "C": 0.14, "Cl": -0.69}, "charges_of_unlike_sites_e": {"N1": -1.28, "N2": -1.22, "N3": -1.36, "H1": 0.09, "H2": 0.47, "H3": 0.49, "H4": 0.11, "H5": 0.47, "H6": 0.45, "H7": 0.09, "H8": 0.08, "H9": 0.45, "H10": 0.08, "H11": 0.1, "H12": 0.08, "C1": 0.01, "C2": 0.01, "C3": 0.55, "C4": 0.46, "C5": 0.34, "C6": 0.47, "C7": -0.03, "C8": -0.01, "C9": 0.02, "C10": 0.03, "C11": -0.01, "C12": -0.02, "C13": -0.01}, "mean_basin_volumes_Å3": {"N": 14.0, "H": 5.2, "Zn": 12.5, "C": 10.0, "Cl": 34.9}}, "ground_state": {"method": "r²SCAN+rVV10", "program": "our DFT code", "energy_above_hull_meV_per_atom": 152, "magnetic_order": "none"}, "notes_on_the_results": {"notes": ["The remaining notes are on the crystal's structure and ground state.", "In our tests on crystals of molecules, so narrow a gap in r²SCAN+rVV10 was typically 25 to 40% narrower than HSE06's, which may itself be too narrow."]}, "run_times": {"this_property": ["Our DFT code, r²SCAN+rVV10 single point with Bader charges (64 atoms, 72 k-points): 68 s on 16 vCPUs (Intel Xeon)."]}}